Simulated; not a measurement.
{"formula": "PtTeCl", "space_group": "P4_2/mmc", "property": "orbital make-up of the electronic states", "method": {"name": "r²SCAN+rVV10, with Löwdin's projections of the states", "program": "our DFT code", "known_error": "In our tests on 61 crystals, our DFT code and VASP agreed within 0.05 eV on a centre and 1 point on a share nine times in ten, but another choice of orbitals often changes a share by 10 to 60% of itself, and typically moves a centre by 0.1 eV, or by 0.3 for an early metal's d and 0.7 for a metal's p."}, "notes": ["Our DFT code projects the states on free atoms' orbitals, made orthogonal by Löwdin's method, and our own script averages over energy, so counts and shares are approximate.", "A shell's centre is the mean energy of the middle 80% of its filled states, over all its element's atoms, and its marks are the means around their 10% and 90% points. Its count includes its share of the bonds, so a formally empty shell has one too.", "Energies are from the Fermi level, and states are counted down to −12 eV, or −17 for Te 5s, Te 5p and Cl 3p. A shell may have gaps between its marks, so its centre is a mean and needn't be a level. Weight in a distant band can pull a mark far out, and the centre too.", "Densities of states are of both spins, and are converged to about 5%, except beside narrow peaks and in dips. Those at the Fermi level are averaged over about 0.1 eV, so beside a steep edge they take in its tail.", "The rest of the states lies in shells that aren't named, such as most elements' outer s, or in no orbital, as between the atoms. Most metals' empty p shells aren't projected on, so their neighbours' counts and shares take in part of that weight.", "These states are calculated without spin–orbit coupling, which would split Pt 5d and Te 5p."], "values": {"filled_shells": {"Pt 5d": {"electrons_per_atom": 8.7, "centre_eV": -4.09, "lower_mark_eV": -6.3, "upper_mark_eV": -2.3}, "Te 5s": {"electrons_per_atom": 1.9, "centre_eV": -12.39, "lower_mark_eV": -13.6, "upper_mark_eV": -6.9}, "Te 5p": {"electrons_per_atom": 3.9, "centre_eV": -4.42, "lower_mark_eV": -6.8, "upper_mark_eV": -1.4}, "Cl 3p": {"electrons_per_atom": 5.4, "centre_eV": -4.44, "lower_mark_eV": -6.5, "upper_mark_eV": -2.4}}, "states_at_the_fermi_level_per_eV_per_atom": 0.25, "mean_states_per_eV_per_atom_in_ranges_from_the_fermi_level": {"−1.5 to 0 eV": 0.18, "−0.3 to 0 eV": 0.21, "0 to 0.3 eV": 0.39, "0 to 1.5 eV": 0.56}, "shares_at_the_fermi_level_percent": {"Te 5p": 47, "Pt 5d": 34, "Cl 3p": 11, "Te 5s": 1, "the rest": 6}, "states_at_the_fermi_level_per_eV_per_atom_of_its_element": {"Pt 5d": 0.26, "Te 5s": 0.007, "Te 5p": 0.36, "Cl 3p": 0.086}}, "structure": {"cell": {"a": 7.389, "c": 5.647}, "sites": [["Pt", "4j", 0.2572, 0, 0], ["Te", "4l", 0.2363, 0, 0.5], ["Cl", "4k", 0.2296, 0.5, 0.5]], "relaxed_in": "r²SCAN+rVV10", "starting_structure": "a calculated one from the Open Quantum Materials Database"}, "ground_state": {"method": "r²SCAN+rVV10", "program": "our DFT code", "energy_above_hull_meV_per_atom": 0, "magnetic_order": "none"}, "notes_on_the_results": {"notes": ["Within 1.5 eV of the Fermi level the density of states, per eV and atom and averaged over about 0.1 eV, is highest (0.70) at +1.00 eV. Within 1.5 eV of the Fermi level it is lowest (0.15) at −1.20 eV."]}, "run_times": {"this_property": ["Our DFT code, r²SCAN+rVV10 single point with density of states (12 atoms, 175 k-points, 972-point k-mesh for the density of states): 30 s on 16 vCPUs (Intel Xeon)."]}}